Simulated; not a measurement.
{"formula": "CrBO3", "space_group": "R-3c", "property": "Bader charges", "method": {"name": "r²SCAN+U (U = 1 eV on Cr), with Bader's analysis of the density", "program": "our DFT code", "known_error": "In our tests on over 100 crystals, our DFT code's and VASP's mean charges of an element differed by 0.01 e in the median, and by about 0.3 e at most, in perchlorates, where our DFT code's match a calculation with all the electrons."}, "notes": ["A Bader charge is not an oxidation state: in a salt it's usually smaller, and in an alloy it also counts how the atoms share the space.", "Our own script averages the atoms' charges, and gives any maximum of the density on a bond between two like atoms of a non-metal or metalloid to those atoms.", "The remaining notes are on the crystal's structure and ground state.", "In our tests on oxides, the gap in r²SCAN with a U missed measured ones by 0.5 eV on average, and was about as often too wide as too narrow.", "r²SCAN+U can choose the wrong magnetic order, or give one to a crystal that really has none."], "caution": "The crystal's structure or ground state is in some doubt; see the notes after the results.", "values": {"mean_charges_e": {"Cr": 1.95, "B": 2.42, "O": -1.46}, "mean_basin_volumes_Å3": {"Cr": 7.7, "B": 1.4, "O": 11.4}}, "structure": {"cell": {"a": 4.585, "c": 14.306}, "sites": [["Cr", "6b", 0, 0, 0], ["B", "6a", 0, 0, 0.25], ["O", "18e", 0.3, 0, 0.25]], "relaxed_in": "r²SCAN+U (U = 1 eV on Cr)", "starting_structure": "a measured one from the Crystallography Open Database"}, "ground_state": {"method": "r²SCAN+U", "program": "our DFT code", "energy_above_hull_meV_per_atom": 0, "magnetic_order": "ferromagnetic", "kind_of_order_is_decided_in_this_method": false}, "notes_on_the_results": {"notes": ["The remaining notes are on the crystal's structure and ground state.", "The magnetic order is undecided, since the lowest states are too close to rank with confidence.", "The gap depends on the order: in r²SCAN+U and on the same k-points, another state, with opposed spins and no net moment, has a gap that is 0.26 eV wider."]}, "run_times": {"this_property": ["Our DFT code, r²SCAN+U single point with Bader charges (10 atoms, 448 k-points, spin-polarised): 40 s on 4 vCPUs (Intel Xeon)."]}}